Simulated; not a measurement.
{"formula": "CsRbAg2I4", "space_group": "I222", "property": "electric field gradients and quadrupole couplings", "method": {"name": "r²SCAN+rVV10", "program": "dft", "known_error": "In our tests on 74 crystals, 83 quadrupole couplings of various elements lay typically 10% from the measured ones, and within 25% four times in five, though small ones can be far off."}, "notes": ["The gradients are for atoms at rest. Vzz is the tensor's principal value of largest size. A coupling is the size of eQVzz/h, for the isotope's tabulated quadrupole moment Q (Stone, IAEA, INDC(NDS)-0833, 2021).", "Spin–orbit coupling is left out, which can move the gradients at and beside I. In our tests it moved some heavy elements' by next to nothing, and Bi's in Bi₂Se₃ by over half.", "The remaining notes are on the crystal's structure and ground state.", "r²SCAN+rVV10 puts Cu's and Ag's filled d levels too high, so such a compound's gap is typically 1 to 2 eV too narrow, and can close."], "structure": {"cell": {"a": 8.647, "b": 8.768, "c": 8.808}, "sites": [["Cs", "2a", 0, 0, 0], ["Rb", "2c", 0, 0, 0.5], ["Ag", "4j", 0, 0.5, 0.1693], ["I", "8k", 0.2167, 0.2928, 0.7762]], "relaxed_in": "r²SCAN+rVV10", "starting_structure": "a calculated one from the Alexandria database"}, "values": {"sites": {"Cs": {"Vzz_1e21_V_per_m2": 3.38, "asymmetry": 0.28, "isotope": "133Cs", "quadrupole_coupling_size_MHz": 0.28, "highest_NQR_line_MHz": 0.06}, "Rb": {"Vzz_1e21_V_per_m2": 1.74, "asymmetry": 0.7, "isotope": "87Rb", "quadrupole_coupling_size_MHz": 5.6, "highest_NQR_line_MHz": 3.02}, "Ag": {"Vzz_1e21_V_per_m2": -15.6, "asymmetry": 0.01}, "I": {"Vzz_1e21_V_per_m2": 35.0, "asymmetry": 0.15, "Vzz_axis": "towards a neighbouring Ag", "isotope": "127I", "quadrupole_coupling_size_MHz": 583, "highest_NQR_line_MHz": 174}}}, "ground_state": {"method": "r²SCAN+rVV10", "program": "dft", "energy_above_hull_meV_per_atom": 65, "magnetic_order": "none"}, "notes_on_the_results": {"notes": ["Among the atoms of I, Vzz lies along 4 different directions.", "By Löwdin's projections, I's p orbital along the axis of Vzz holds 1.70 electrons, and the two across it 1.88 each on average. These counts move charge from anions to cations, so they compare only between sites with like neighbours, and to about 0.03 electron. In our tests an imbalance of under 0.2 electron followed the gradient poorly."]}, "run_times": {"this_property": ["r²SCAN+rVV10 single point with electric field gradients (8 atoms, 108 k-points): 63 s on 4 vCPUs (Intel Xeon).", "r²SCAN+rVV10 single point (8 atoms, 108 k-points): 1.7 min on 4 vCPUs (Intel Xeon).", "Together these used 11 vCPU-minutes."]}}